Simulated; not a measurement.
{"material": "YAu on Si(001)", "family": "metallic compounds on silicon and germanium", "design": {"semiconductor": "Si", "face": "(001)", "contact": "YAu"}, "name": "YAu on Si(001)", "semiconductor": "Si", "semiconductor_face": "(001)", "contact": "YAu", "contact_structure": "relaxed from COD 1510318", "contact_space_group": "Pm-3m", "spin": "none, so any magnetic order is left out", "terminating_element": null, "segregated_element": null, "method": "Periodic cells of alternating semiconductor and contact, each with two interfaces and its own orientation of the contact, which takes the strain. The learned potential PET-MAD chose each cell's endings and arrangement. Our DFT code then relaxed all but the semiconductor's middle in r²SCAN (PAW, 480 eV). A barrier joins r²SCAN's Fermi level to the bulk's HSE06 band edges through the electrostatic potential in that middle, with spin–orbit coupling in the valence edge. It and the interface energy are means of the cell's two interfaces. The interface energy is against the bulk semiconductor and the strained contact, whose strain energy is the learned potential's, at the chemical potentials given, which are in the middle of any range that is left free, and against the pure element for any added atoms. That with no reservoir has each cell at the potentials that favour it least, of those that the two crystals allow. A relaxation has settled once its forces are under 0.12 eV/Å and the next step promises under 0.03 eV, or once they are under 0.35 eV/Å and two steps have gained under 0.03 eV.", "check_against_measurements": {"summary": "This method failed its comparison with measurements on such contacts. Against published barriers of 12 compound contacts on Si and Ge, half of them sputtered nitrides and most with one reading, it was 0.30 eV off (root mean square). The difference between two contacts was 0.36 eV off, which is worse than the 0.26 eV of predicting none, and had the right sign in only 7 of 18 pairs that differ by 0.2 eV or more. Three of the nitrides, including the worst miss, had an amorphous layer at the interface, which the calculation lacks, but it fails without them too. SiGe and interface energies are unchecked. So these values are this method's, and aren't known to be a real contact's.", "properties": {}}, "notes": ["every interface is clean and at 0 K; the search lets the outer 3 to 4 Å of each crystal mix, which for a reactive metal can take up most or all of the contact, as that may be only 11 Å thick", "the search is short and can miss the lowest arrangement, and the barriers have no image lowering or band bending", "the k-mesh is shifted to leave out the zone's centre, so states at a band's very edge aren't sampled; a negative barrier means that the Fermi level lies in the band, and its size is rough", "VASP supplied the band edges' small steps from the k-mesh to the true extrema, and the spin–orbit shift"], "caution": "Some of these results are doubtful; see the notes after them.", "electron_barrier_eV": 0.07, "hole_barrier_eV": 1.05, "hse06_band_gap_eV": 1.12, "interface_energy_J_per_m2": 0.21, "interface_energy_with_no_reservoir_J_per_m2": 0.75, "values_are": "means over the cells", "cells_without_a_result": 0, "barrier_standard_error_eV": 0.1, "barrier_standard_error_is": "from the 0.14 eV by which such a contact's cells usually scatter", "chemical_potentials_against_the_elements_eV": {"Si": 0.0, "Y": -0.94, "Au": -0.94}, "cells": [{"contact_face": "(100)", "contact_strains_percent": [-4.0, -4.0], "area_angstrom2": 59.2, "formula": "Au15Si78Y20", "electron_barrier_eV": 0.1, "hole_barrier_eV": 1.02, "interface_energy_J_per_m2": 0.08, "rough_electron_barriers_at_the_semiconductors_upper_and_lower_faces_from_the_field_in_its_middle_eV": [-0.07, 0.27], "k_mesh": [4, 4, 1], "largest_force_eV_per_angstrom": 0.033, "relaxation_settled": true, "thickest_mixed_layer_angstrom": 3.6, "contact_atoms": 35, "contact_atoms_over_3.6_angstrom_from_the_semiconductors": 8, "structure_from_the_learned_potential": {"lattice_angstrom": [[7.693, 0.0, 0.0], [0.0, 7.693, 0.0], [-0.108, -0.388, 39.241]], "species": ["Au", "Au", "Au", "Au", "Si", "Si", "Si", "Si", "Y", "Y", "Si", "Au", "Y", "Y", "Y", "Y", "Si", "Si", "Si", "Si", "Si", "Si", "Si", "Si", "Si", "Si", "Si", "Si", "Si", "Si", "Si", "Si", "Si", "Si", "Si", "Si", "Si", "Si", "Si", "Si", "Si", "Si", "Si", "Si", "Si", "Si", "Si", "Si", "Si", "Si", "Si", "Si", "Si", "Si", "Si", "Si", "Si", "Si", "Si", "Si", "Si", "Si", "Si", "Si", "Si", "Si", "Si", "Si", "Si", "Si", "Si", "Si", "Si", "Si", "Si", "Si", "Si", "Si", "Si", "Si", "Si", "Si", "Si", "Si", "Si", "Si", "Si", "Y", "Y", "Y", "Y", "Si", "Au", "Au", "Au", "Au", "Si", "Au", "Y", "Y", "Y", "Y", "Y", "Au", "Au", "Au", "Au", "Au", "Y", "Y", "Y", "Y", "Y"], "cartesian_positions_angstrom": [[2.852, 4.468, -16.758], [1.025, 6.717, -16.782], [7.014, 2.798, -16.702], [4.607, 0.707, -16.617], [4.669, 6.014, -15.542], [6.953, 5.21, -15.494], [2.355, 0.611, -15.312], [1.568, 2.85, -15.25], [4.482, 3.095, -14.81], [7.14, 0.439, -14.784], [4.284, 0.202, -13.944], [7.344, 3.361, -13.778], [1.998, 5.617, -13.671], [5.721, 5.656, -12.602], [2.09, 1.669, -12.549], [5.653, 1.699, -11.927], [0.153, 7.482, -11.777], [3.681, 3.903, -11.672], [0.264, 3.763, -11.49], [3.812, 5.982, -10.412], [0.059, 5.718, -10.205], [0.114, 1.783, -10.148], [3.709, 2.053, -10.098], [5.724, 5.753, -8.96], [2.005, 5.801, -8.883], [5.751, 1.915, -8.86], [1.91, 1.929, -8.684], [5.76, 7.653, -7.532], [5.78, 3.867, -7.529], [1.92, 3.912, -7.451], [1.935, 7.656, -7.431], [3.866, 3.848, -6.131], [3.869, -0.008, -6.113], [-0.013, 3.866, -6.121], [-0.02, -0.01, -6.128], [3.846, 5.77, -4.76], [3.846, 1.923, -4.76], [0.0, 5.77, -4.76], [0.0, 1.923, -4.76], [5.77, 1.923, -3.4], [5.77, 5.77, -3.4], [1.923, 1.923, -3.4], [1.923, 5.77, -3.4], [5.77, 3.846, -2.04], [5.77, 7.693, -2.04], [1.923, 3.846, -2.04], [1.923, 7.693, -2.04], [0.0, 0.0, -0.68], [0.0, 3.846, -0.68], [3.846, 0.0, -0.68], [3.846, 3.846, -0.68], [0.0, 1.923, 0.68], [0.0, 5.77, 0.68], [3.846, 1.923, 0.68], [3.846, 5.77, 0.68], [1.923, 5.77, 2.04], [1.923, 1.923, 2.04], [5.77, 5.77, 2.04], [5.77, 1.923, 2.04], [1.923, 7.693, 3.4], [1.923, 3.846, 3.4], [5.77, 7.693, 3.4], [5.77, 3.846, 3.4], [3.846, 3.846, 4.76], [3.846, 0.0, 4.76], [0.0, 3.846, 4.76], [0.0, 0.0, 4.76], [3.824, 5.768, 6.125], [3.828, 1.923, 6.12], [7.71, 5.769, 6.12], [7.708, 1.923, 6.118], [5.77, 5.775, 7.438], [5.77, 1.909, 7.439], [1.92, 1.914, 7.515], [1.916, 5.765, 7.528], [5.777, 3.843, 8.758], [5.778, -0.004, 8.788], [1.908, 0.001, 8.882], [1.902, 3.83, 8.894], [3.914, 3.862, 10.168], [3.889, 7.654, 10.183], [7.608, 3.824, 10.209], [7.641, 7.698, 10.212], [4.026, 1.9, 11.517], [3.973, 5.762, 11.564], [7.623, 5.792, 11.613], [7.595, 1.887, 11.665], [1.909, 3.804, 12.372], [1.937, 0.068, 12.66], [5.842, 3.83, 12.934], [5.812, 7.638, 13.076], [3.748, 2.031, 13.838], [3.568, 5.664, 14.02], [0.369, 5.786, 14.283], [-0.062, 1.776, 14.593], [2.275, 3.561, 15.316], [5.721, 5.4, 15.316], [4.091, 0.248, 15.53], [1.75, 1.208, 16.937], [6.546, 7.533, 16.95], [3.334, 5.736, 17.132], [0.14, 4.377, 16.954], [4.932, 2.831, 16.509], [4.185, 0.66, 18.638], [1.044, 6.665, 18.809], [5.703, 5.218, 19.036], [2.571, 3.324, 18.714], [7.112, 2.113, 18.718], [1.856, 1.362, 21.174], [6.537, 7.552, 20.672], [3.403, 6.132, 20.645], [0.346, 4.279, 20.593], [4.805, 2.862, 20.588]]}, "structure_relaxed_in_r2scan": {"lattice_angstrom": [[7.693, 0.0, 0.0], [0.0, 7.693, 0.0], [-0.105, -0.418, 39.302]], "species": ["Au", "Au", "Au", "Au", "Si", "Si", "Si", "Si", "Y", "Y", "Si", "Au", "Y", "Y", "Y", "Y", "Si", "Si", "Si", "Si", "Si", "Si", "Si", "Si", "Si", "Si", "Si", "Si", "Si", "Si", "Si", "Si", "Si", "Si", "Si", "Si", "Si", "Si", "Si", "Si", "Si", "Si", "Si", "Si", "Si", "Si", "Si", "Si", "Si", "Si", "Si", "Si", "Si", "Si", "Si", "Si", "Si", "Si", "Si", "Si", "Si", "Si", "Si", "Si", "Si", "Si", "Si", "Si", "Si", "Si", "Si", "Si", "Si", "Si", "Si", "Si", "Si", "Si", "Si", "Si", "Si", "Si", "Si", "Si", "Si", "Si", "Si", "Y", "Y", "Y", "Y", "Si", "Au", "Au", "Au", "Au", "Si", "Au", "Y", "Y", "Y", "Y", "Y", "Au", "Au", "Au", "Au", "Au", "Y", "Y", "Y", "Y", "Y"], "cartesian_positions_angstrom": [[2.842, 4.472, -16.757], [1.024, 6.724, -16.746], [6.974, 2.834, -16.679], [4.588, 0.692, -16.632], [4.658, 6.011, -15.578], [6.935, 5.19, -15.514], [2.333, 0.642, -15.339], [1.537, 2.839, -15.275], [4.463, 3.087, -14.816], [7.091, 0.411, -14.803], [4.249, 0.178, -13.936], [7.333, 3.36, -13.762], [2.001, 5.603, -13.716], [5.696, 5.633, -12.623], [2.074, 1.659, -12.546], [5.637, 1.646, -11.947], [0.166, 7.468, -11.767], [3.699, 3.898, -11.621], [0.366, 3.796, -11.519], [3.819, 6.027, -10.427], [0.043, 5.722, -10.186], [0.115, 1.784, -10.159], [3.688, 2.024, -10.115], [5.699, 5.747, -8.952], [2.019, 5.803, -8.905], [5.738, 1.923, -8.874], [1.898, 1.924, -8.671], [5.763, 7.657, -7.543], [5.783, 3.863, -7.529], [1.924, 3.92, -7.46], [1.94, 7.645, -7.434], [3.866, 3.845, -6.132], [3.876, -0.007, -6.117], [-0.01, 3.866, -6.127], [-0.019, -0.01, -6.133], [3.846, 5.77, -4.76], [3.846, 1.923, -4.76], [0.0, 5.77, -4.76], [0.0, 1.923, -4.76], [5.77, 1.923, -3.4], [5.77, 5.77, -3.4], [1.923, 1.923, -3.4], [1.923, 5.77, -3.4], [5.77, 3.846, -2.04], [5.77, 7.693, -2.04], [1.923, 3.846, -2.04], [1.923, 7.693, -2.04], [0.0, 0.0, -0.68], [0.0, 3.846, -0.68], [3.846, 0.0, -0.68], [3.846, 3.846, -0.68], [0.0, 1.923, 0.68], [0.0, 5.77, 0.68], [3.846, 1.923, 0.68], [3.846, 5.77, 0.68], [1.923, 5.77, 2.04], [1.923, 1.923, 2.04], [5.77, 5.77, 2.04], [5.77, 1.923, 2.04], [1.923, 7.693, 3.4], [1.923, 3.846, 3.4], [5.77, 7.693, 3.4], [5.77, 3.846, 3.4], [3.846, 3.846, 4.76], [3.846, 0.0, 4.76], [0.0, 3.846, 4.76], [0.0, 0.0, 4.76], [3.828, 5.769, 6.128], [3.84, 1.926, 6.124], [7.707, 5.769, 6.124], [7.709, 1.924, 6.121], [5.77, 5.783, 7.456], [5.777, 1.912, 7.46], [1.926, 1.924, 7.51], [1.916, 5.771, 7.526], [5.785, 3.849, 8.792], [5.779, -0.001, 8.826], [1.916, 0.012, 8.878], [1.917, 3.837, 8.892], [3.916, 3.859, 10.186], [3.877, 7.656, 10.203], [7.634, 3.833, 10.229], [7.665, 7.706, 10.228], [4.004, 1.887, 11.58], [3.967, 5.776, 11.588], [7.671, 5.809, 11.636], [7.624, 1.881, 11.68], [1.954, 3.812, 12.351], [1.928, 0.088, 12.798], [5.859, 3.837, 12.883], [5.827, 7.599, 13.06], [3.797, 2.097, 13.892], [3.568, 5.665, 14.073], [0.39, 5.606, 14.25], [-0.02, 1.638, 14.63], [2.244, 3.578, 15.344], [5.769, 5.372, 15.275], [4.089, 0.29, 15.52], [1.737, 1.251, 16.973], [6.511, 7.534, 16.968], [3.329, 5.765, 17.154], [0.141, 4.419, 17.039], [4.924, 2.862, 16.646], [4.15, 0.624, 18.708], [1.045, 6.696, 18.818], [5.655, 5.212, 19.12], [2.568, 3.346, 18.78], [7.129, 2.095, 18.739], [1.834, 1.375, 21.222], [6.529, 7.51, 20.713], [3.362, 6.105, 20.68], [0.297, 4.289, 20.647], [4.805, 2.864, 20.665]]}}, {"contact_face": "(100)", "contact_strains_percent": [1.2, 1.2], "area_angstrom2": 118.4, "formula": "Au36Si137Y43", "electron_barrier_eV": 0.03, "hole_barrier_eV": 1.09, "interface_energy_J_per_m2": 0.33, "k_mesh": [4, 4, 1], "largest_force_eV_per_angstrom": 0.073, "relaxation_settled": true, "thickest_mixed_layer_angstrom": 1.2, "contact_atoms": 79, "contact_atoms_over_3.6_angstrom_from_the_semiconductors": 48, "structure_from_the_learned_potential": {"lattice_angstrom": [[7.693, 7.693, 0.0], [-7.693, 7.693, 0.0], [2.365, -5.138, 38.66]], "species": ["Au", "Au", "Au", "Au", "Au", "Au", "Au", "Au", "Au", "Y", "Y", "Y", "Y", "Y", "Y", "Y", "Y", "Si", "Si", "Si", "Si", "Si", "Si", "Si", "Si", "Si", "Si", "Si", "Si", "Si", "Si", "Si", "Si", "Si", "Si", "Si", "Si", "Si", "Si", "Si", "Si", "Si", "Si", "Si", "Si", "Si", "Si", "Si", "Si", "Si", "Si", "Si", "Si", "Si", "Si", "Si", "Si", "Si", "Si", "Si", "Si", "Si", "Si", "Si", "Si", "Si", "Si", "Si", "Si", "Si", "Si", "Si", "Si", "Si", "Si", "Si", "Si", "Si", "Si", "Si", "Si", "Si", "Si", "Si", "Si", "Si", "Si", "Si", "Si", "Si", "Si", "Si", "Si", "Si", "Si", "Si", "Si", "Si", "Si", "Si", "Si", "Si", "Si", "Si", "Si", "Si", "Si", "Si", "Si", "Si", "Si", "Si", "Si", "Si", "Si", "Si", "Si", "Si", "Si", "Si", "Si", "Si", "Si", "Si", "Si", "Si", "Si", "Si", "Si", "Si", "Si", "Si", "Si", "Si", "Si", "Si", "Si", "Si", "Si", "Si", "Si", "Si", "Si", "Si", "Si", "Si", "Si", "Si", "Si", "Si", "Si", "Si", "Si", "Y", "Y", "Y", "Y", "Y", "Y", "Y", "Y", "Si", "Au", "Au", "Au", "Au", "Au", "Au", "Au", "Au", "Au", "Y", "Y", "Y", "Y", "Y", "Y", "Y", "Y", "Y", "Au", "Au", "Au", "Au", "Au", "Au", "Au", "Au", "Au", "Y", "Y", "Y", "Y", "Y", "Y", "Y", "Y", "Y", "Au", "Au", "Au", "Au", "Au", "Au", "Au", "Au", "Au", "Y", "Y", "Y", "Y", "Y", "Y", "Y", "Y", "Y"], "cartesian_positions_angstrom": [[1.175, 10.578, -15.272], [1.169, 4.937, -15.275], [-6.991, 7.736, -14.386], [-0.947, 12.704, -15.271], [-0.959, 2.811, -15.206], [-0.606, 7.712, -14.314], [3.888, 7.723, -14.386], [-3.778, 4.623, -14.425], [-3.795, 10.854, -14.377], [-1.842, 5.716, -12.552], [-1.851, 9.678, -12.544], [1.835, 13.356, -12.692], [1.854, 2.035, -12.627], [5.772, 9.63, -12.711], [5.773, 5.766, -12.733], [1.935, 9.615, -12.731], [1.936, 5.78, -12.708], [-3.874, 7.689, -11.749], [3.859, 7.7, -11.654], [-3.852, 3.835, -11.659], [-3.842, 11.566, -11.64], [0.01, 3.855, -11.516], [0.012, 11.542, -11.527], [7.673, 7.694, -11.636], [0.062, 7.701, -11.587], [-3.868, 5.779, -10.249], [-3.859, 9.603, -10.242], [3.848, 9.614, -10.21], [3.853, 5.793, -10.207], [-0.001, 1.905, -10.158], [0.004, 13.486, -10.164], [0.024, 5.784, -10.134], [0.028, 9.617, -10.139], [1.952, 5.781, -8.815], [1.952, 9.613, -8.812], [-5.755, 9.607, -8.837], [-5.755, 5.783, -8.837], [-1.931, 13.477, -8.834], [-1.936, 1.916, -8.832], [-1.948, 5.782, -8.857], [-1.94, 9.607, -8.852], [1.936, 7.694, -7.459], [1.934, 3.844, -7.484], [1.934, 11.549, -7.482], [-5.755, 7.693, -7.475], [5.765, 7.695, -7.47], [-1.929, 11.54, -7.498], [-1.929, 3.853, -7.497], [-1.938, 7.692, -7.488], [0.005, 0.001, -6.122], [-0.001, 3.848, -6.131], [3.852, 11.542, -6.12], [-3.843, 7.694, -6.113], [-3.842, 11.538, -6.121], [3.852, 7.694, -6.106], [-0.006, 7.694, -6.125], [-0.001, 11.539, -6.131], [0.0, 1.923, -4.76], [0.0, 5.77, -4.76], [-3.846, 5.77, -4.76], [-3.846, 9.616, -4.76], [3.846, 5.77, -4.76], [3.846, 9.616, -4.76], [0.0, 9.616, -4.76], [0.0, 13.462, -4.76], [-5.77, 5.77, -3.4], [1.923, 1.923, -3.4], [-1.923, 1.923, -3.4], [-1.923, 5.77, -3.4], [-1.923, 9.616, -3.4], [5.77, 5.77, -3.4], [1.923, 5.77, -3.4], [1.923, 9.616, -3.4], [-5.77, 7.693, -2.04], [1.923, 3.846, -2.04], [-1.923, 3.846, -2.04], [-1.923, 7.693, -2.04], [-1.923, 11.539, -2.04], [5.77, 7.693, -2.04], [1.923, 7.693, -2.04], [1.923, 11.539, -2.04], [3.846, 11.539, -0.68], [-3.846, 7.693, -0.68], [0.0, 0.0, -0.68], [0.0, 3.846, -0.68], [0.0, 7.693, -0.68], [0.0, 11.539, -0.68], [3.846, 3.846, -0.68], [3.846, 7.693, -0.68], [-3.846, 5.77, 0.68], [-3.846, 9.616, 0.68], [0.0, 1.923, 0.68], [0.0, 5.77, 0.68], [0.0, 9.616, 0.68], [0.0, 13.462, 0.68], [3.846, 5.77, 0.68], [3.846, 9.616, 0.68], [-1.923, 1.923, 2.04], [-1.923, 5.77, 2.04], [1.923, 13.462, 2.04], [-5.77, 9.616, 2.04], [1.923, 5.77, 2.04], [1.923, 9.616, 2.04], [-1.923, 9.616, 2.04], [5.77, 5.77, 2.04], [-1.923, 3.846, 3.4], [-1.923, 7.693, 3.4], [-5.77, 7.693, 3.4], [1.923, 3.846, 3.4], [1.923, 7.693, 3.4], [1.923, 11.539, 3.4], [-1.923, 11.539, 3.4], [5.77, 7.693, 3.4], [0.0, 0.0, 4.76], [0.0, 3.846, 4.76], [-3.846, 3.846, 4.76], [-3.846, 7.693, 4.76], [3.846, 3.846, 4.76], [3.846, 7.693, 4.76], [0.0, 7.693, 4.76], [0.0, 11.539, 4.76], [-0.009, 1.92, 6.123], [0.002, 5.771, 6.126], [-3.849, 5.772, 6.105], [-3.849, 9.613, 6.107], [3.848, 5.777, 6.118], [3.85, 9.608, 6.12], [-0.001, 9.615, 6.133], [-0.007, 13.463, 6.126], [1.936, 9.595, 7.483], [1.927, 1.915, 7.452], [-1.939, 9.603, 7.469], [5.759, 9.595, 7.482], [5.757, 5.8, 7.479], [1.934, 5.763, 7.477], [-5.763, 5.79, 7.457], [-1.934, 5.757, 7.456], [2.027, 11.552, 8.792], [1.951, 7.674, 8.855], [-1.944, 7.669, 8.81], [-2.026, 11.552, 8.795], [-5.778, 7.704, 8.822], [-1.926, 3.836, 8.81], [1.931, 3.824, 8.812], [5.767, 7.696, 8.888], [-0.006, 11.567, 10.04], [3.861, 7.683, 10.392], [-3.867, 7.689, 10.25], [-0.031, 7.69, 10.234], [-0.005, 3.829, 10.192], [3.884, 11.554, 10.296], [7.723, 7.693, 10.272], [3.809, 3.834, 10.299], [-1.93, 5.783, 11.375], [-5.737, 5.781, 11.3], [-1.967, 9.589, 11.219], [1.823, 5.721, 11.24], [5.872, 9.671, 11.376], [1.886, 9.635, 11.163], [5.816, 5.736, 11.336], [-5.77, 9.611, 11.455], [0.008, 11.44, 12.366], [0.825, 2.803, 13.916], [0.591, 7.646, 13.033], [-3.902, 7.716, 13.07], [3.838, 10.853, 13.091], [6.687, 7.736, 13.363], [3.695, 4.571, 13.122], [1.063, 12.974, 13.958], [-1.536, 10.298, 13.948], [-1.265, 4.897, 13.972], [-1.648, 13.034, 15.127], [1.309, 10.131, 14.946], [3.719, 7.718, 13.57], [-4.116, 10.203, 15.183], [-1.513, 7.65, 15.128], [1.399, 5.43, 15.09], [-6.438, 7.843, 15.191], [-3.967, 5.267, 15.136], [-1.743, 2.335, 15.321], [6.497, 7.681, 17.082], [1.046, 12.81, 16.865], [3.556, 10.496, 17.0], [3.711, 4.985, 17.023], [-1.38, 10.354, 16.858], [0.971, 7.792, 16.948], [0.894, 2.698, 17.017], [-3.953, 7.736, 17.04], [-1.35, 4.968, 17.016], [-1.41, 12.804, 18.7], [1.065, 10.323, 18.63], [3.728, 7.753, 18.267], [-3.96, 10.286, 18.722], [-1.41, 7.766, 18.686], [1.161, 5.198, 18.692], [-6.502, 7.726, 18.728], [-3.978, 5.179, 18.682], [-1.424, 2.596, 19.149], [6.297, 7.51, 20.307], [1.249, 12.938, 20.496], [3.469, 10.273, 20.236], [3.67, 5.374, 20.379], [-1.446, 10.275, 20.428], [1.35, 7.721, 20.363], [1.338, 2.627, 20.375], [-4.008, 7.655, 20.433], [-1.387, 5.383, 20.348], [-1.4, 12.762, 22.285], [1.058, 10.304, 22.24], [4.004, 8.034, 22.102], [-3.903, 10.317, 22.299], [-1.384, 7.814, 22.285], [0.877, 4.895, 22.301], [-6.825, 8.015, 22.29], [-3.672, 4.833, 22.232], [-1.436, 2.578, 23.873]]}, "structure_relaxed_in_r2scan": {"lattice_angstrom": [[7.693, 7.693, 0.0], [-7.693, 7.693, 0.0], [2.362, -5.158, 38.649]], "species": ["Au", "Au", "Au", "Au", "Au", "Au", "Au", "Au", "Au", "Y", "Y", "Y", "Y", "Y", "Y", "Y", "Y", "Si", "Si", "Si", "Si", "Si", "Si", "Si", "Si", "Si", "Si", "Si", "Si", "Si", "Si", "Si", "Si", "Si", "Si", "Si", "Si", "Si", "Si", "Si", "Si", "Si", "Si", "Si", "Si", "Si", "Si", "Si", "Si", "Si", "Si", "Si", "Si", "Si", "Si", "Si", "Si", "Si", "Si", "Si", "Si", "Si", "Si", "Si", "Si", "Si", "Si", "Si", "Si", "Si", "Si", "Si", "Si", "Si", "Si", "Si", "Si", "Si", "Si", "Si", "Si", "Si", "Si", "Si", "Si", "Si", "Si", "Si", "Si", "Si", "Si", "Si", "Si", "Si", "Si", "Si", "Si", "Si", "Si", "Si", "Si", "Si", "Si", "Si", "Si", "Si", "Si", "Si", "Si", "Si", "Si", "Si", "Si", "Si", "Si", "Si", "Si", "Si", "Si", "Si", "Si", "Si", "Si", "Si", "Si", "Si", "Si", "Si", "Si", "Si", "Si", "Si", "Si", "Si", "Si", "Si", "Si", "Si", "Si", "Si", "Si", "Si", "Si", "Si", "Si", "Si", "Si", "Si", "Si", "Si", "Si", "Si", "Si", "Y", "Y", "Y", "Y", "Y", "Y", "Y", "Y", "Si", "Au", "Au", "Au", "Au", "Au", "Au", "Au", "Au", "Au", "Y", "Y", "Y", "Y", "Y", "Y", "Y", "Y", "Y", "Au", "Au", "Au", "Au", "Au", "Au", "Au", "Au", "Au", "Y", "Y", "Y", "Y", "Y", "Y", "Y", "Y", "Y", "Au", "Au", "Au", "Au", "Au", "Au", "Au", "Au", "Au", "Y", "Y", "Y", "Y", "Y", "Y", "Y", "Y", "Y"], "cartesian_positions_angstrom": [[1.174, 10.608, -15.295], [1.159, 4.948, -15.306], [-7.032, 7.751, -14.35], [-0.949, 12.698, -15.275], [-0.966, 2.863, -15.211], [-0.553, 7.722, -14.269], [3.898, 7.745, -14.348], [-3.79, 4.785, -14.551], [-3.795, 10.78, -14.412], [-1.854, 5.683, -12.585], [-1.851, 9.692, -12.542], [1.834, 13.332, -12.715], [1.854, 2.038, -12.612], [5.782, 9.642, -12.725], [5.785, 5.742, -12.73], [1.917, 9.64, -12.755], [1.918, 5.742, -12.728], [-3.874, 7.684, -11.774], [3.846, 7.694, -11.676], [-3.857, 3.829, -11.634], [-3.844, 11.554, -11.629], [0.004, 3.848, -11.474], [0.015, 11.541, -11.477], [7.654, 7.685, -11.632], [0.082, 7.691, -11.598], [-3.866, 5.798, -10.252], [-3.856, 9.576, -10.239], [3.844, 9.608, -10.224], [3.85, 5.781, -10.224], [-0.009, 1.881, -10.158], [0.003, 13.499, -10.156], [0.023, 5.8, -10.141], [0.031, 9.588, -10.142], [1.955, 5.784, -8.819], [1.956, 9.601, -8.814], [-5.752, 9.602, -8.838], [-5.748, 5.784, -8.834], [-1.936, 13.476, -8.835], [-1.943, 1.906, -8.833], [-1.95, 5.784, -8.854], [-1.941, 9.601, -8.849], [1.937, 7.691, -7.455], [1.931, 3.842, -7.491], [1.933, 11.545, -7.489], [-5.755, 7.693, -7.471], [5.762, 7.691, -7.467], [-1.927, 11.534, -7.501], [-1.928, 3.852, -7.503], [-1.936, 7.691, -7.482], [0.004, 0.0, -6.119], [-0.002, 3.847, -6.132], [3.852, 11.541, -6.123], [-3.843, 7.694, -6.108], [-3.843, 11.537, -6.124], [3.852, 7.692, -6.102], [-0.006, 7.692, -6.121], [0.0, 11.539, -6.131], [0.0, 1.923, -4.76], [0.0, 5.77, -4.76], [-3.846, 5.77, -4.76], [-3.846, 9.616, -4.76], [3.846, 5.77, -4.76], [3.846, 9.616, -4.76], [0.0, 9.616, -4.76], [0.0, 13.462, -4.76], [-5.77, 5.77, -3.4], [1.923, 1.923, -3.4], [-1.923, 1.923, -3.4], [-1.923, 5.77, -3.4], [-1.923, 9.616, -3.4], [5.77, 5.77, -3.4], [1.923, 5.77, -3.4], [1.923, 9.616, -3.4], [-5.77, 7.693, -2.04], [1.923, 3.846, -2.04], [-1.923, 3.846, -2.04], [-1.923, 7.693, -2.04], [-1.923, 11.539, -2.04], [5.77, 7.693, -2.04], [1.923, 7.693, -2.04], [1.923, 11.539, -2.04], [3.846, 11.539, -0.68], [-3.846, 7.693, -0.68], [0.0, 0.0, -0.68], [0.0, 3.846, -0.68], [0.0, 7.693, -0.68], [0.0, 11.539, -0.68], [3.846, 3.846, -0.68], [3.846, 7.693, -0.68], [-3.846, 5.77, 0.68], [-3.846, 9.616, 0.68], [0.0, 1.923, 0.68], [0.0, 5.77, 0.68], [0.0, 9.616, 0.68], [0.0, 13.462, 0.68], [3.846, 5.77, 0.68], [3.846, 9.616, 0.68], [-1.923, 1.923, 2.04], [-1.923, 5.77, 2.04], [1.923, 13.462, 2.04], [-5.77, 9.616, 2.04], [1.923, 5.77, 2.04], [1.923, 9.616, 2.04], [-1.923, 9.616, 2.04], [5.77, 5.77, 2.04], [-1.923, 3.846, 3.4], [-1.923, 7.693, 3.4], [-5.77, 7.693, 3.4], [1.923, 3.846, 3.4], [1.923, 7.693, 3.4], [1.923, 11.539, 3.4], [-1.923, 11.539, 3.4], [5.77, 7.693, 3.4], [0.0, 0.0, 4.76], [0.0, 3.846, 4.76], [-3.846, 3.846, 4.76], [-3.846, 7.693, 4.76], [3.846, 3.846, 4.76], [3.846, 7.693, 4.76], [0.0, 7.693, 4.76], [0.0, 11.539, 4.76], [-0.01, 1.92, 6.131], [0.005, 5.774, 6.127], [-3.845, 5.773, 6.104], [-3.847, 9.612, 6.108], [3.848, 5.777, 6.117], [3.85, 9.608, 6.122], [0.005, 9.615, 6.138], [-0.006, 13.462, 6.13], [1.939, 9.594, 7.493], [1.932, 1.911, 7.461], [-1.937, 9.599, 7.472], [5.756, 9.593, 7.494], [5.758, 5.798, 7.487], [1.935, 5.774, 7.48], [-5.757, 5.798, 7.458], [-1.934, 5.767, 7.46], [2.024, 11.563, 8.794], [1.972, 7.674, 8.871], [-1.946, 7.673, 8.833], [-2.021, 11.545, 8.802], [-5.775, 7.703, 8.838], [-1.934, 3.848, 8.805], [1.939, 3.828, 8.804], [5.757, 7.693, 8.904], [-0.006, 11.571, 10.077], [3.877, 7.68, 10.427], [-3.868, 7.689, 10.286], [-0.021, 7.69, 10.24], [-0.001, 3.838, 10.153], [3.888, 11.584, 10.275], [7.72, 7.701, 10.263], [3.814, 3.822, 10.285], [-1.899, 5.784, 11.372], [-5.75, 5.773, 11.318], [-1.954, 9.597, 11.22], [1.821, 5.72, 11.24], [5.899, 9.696, 11.383], [1.907, 9.635, 11.13], [5.828, 5.729, 11.343], [-5.802, 9.627, 11.429], [0.028, 11.421, 12.38], [0.838, 2.787, 13.929], [0.662, 7.666, 13.048], [-3.93, 7.704, 13.049], [3.857, 10.884, 13.063], [6.646, 7.724, 13.375], [3.668, 4.532, 13.093], [1.029, 12.973, 13.973], [-1.528, 10.325, 13.95], [-1.276, 4.898, 13.962], [-1.695, 13.059, 15.152], [1.36, 10.118, 14.961], [3.709, 7.724, 13.506], [-4.128, 10.2, 15.174], [-1.515, 7.65, 15.068], [1.386, 5.422, 15.084], [-6.438, 7.843, 15.163], [-3.962, 5.277, 15.141], [-1.747, 2.353, 15.304], [6.522, 7.716, 17.096], [1.006, 12.79, 16.869], [3.592, 10.524, 17.052], [3.698, 4.964, 17.054], [-1.362, 10.349, 16.854], [0.962, 7.79, 16.96], [0.898, 2.671, 17.026], [-3.941, 7.753, 17.063], [-1.376, 4.97, 17.003], [-1.413, 12.789, 18.707], [1.063, 10.326, 18.637], [3.716, 7.751, 18.26], [-3.955, 10.283, 18.712], [-1.406, 7.753, 18.675], [1.159, 5.208, 18.697], [-6.488, 7.726, 18.725], [-3.979, 5.207, 18.699], [-1.422, 2.61, 19.15], [6.273, 7.481, 20.268], [1.239, 12.926, 20.48], [3.455, 10.274, 20.199], [3.702, 5.372, 20.352], [-1.457, 10.247, 20.383], [1.351, 7.76, 20.35], [1.358, 2.631, 20.309], [-3.969, 7.703, 20.407], [-1.396, 5.407, 20.333], [-1.396, 12.753, 22.344], [1.033, 10.296, 22.268], [3.98, 8.051, 22.089], [-3.891, 10.318, 22.312], [-1.388, 7.801, 22.344], [0.878, 4.856, 22.309], [-6.819, 8.051, 22.262], [-3.698, 4.799, 22.248], [-1.44, 2.589, 23.897]]}}], "notes_on_the_results": {"notes": ["at electron barriers under 0.11 eV the Fermi level is inside r²SCAN's own conduction band, whose electrons may hold the barrier up", "in 1 of its 2 cells the two crystals have mixed, so the interface isn't abrupt: the barrier there is that of the mixed layer found, and not of the contact's own crystal and face, and the interface energy includes the heat of that reaction, as far as this thin cell and short search let it go", "the search could add or remove atoms at the chemical potentials given, as if from a reservoir, and the interface energy includes what that gained; had the two crystals been their only source, with pure elements left over, the same cells would give 0.75 J/m², or less if those elements reacted in turn"]}, "run_times": ["structure search with the learned potential PET-MAD, 3 runs (113 to 216 atoms): 748 to 1,193 s each on 16 vCPUs (AMD EPYC).", "r²SCAN relaxation in our DFT code, 2 runs (113 to 216 atoms): 71 to 704 s each on 16 vCPUs (AMD EPYC, Intel Xeon).", "r²SCAN single point in our DFT code (113 atoms): 281 s on 16 vCPUs (AMD EPYC).", "r²SCAN single point in our DFT code (216 atoms): 186 s on 60 vCPUs (AMD EPYC)."]}